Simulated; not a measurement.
{"material": "amorphous Si₅₆H₂₉N₁₅ at 2.368 g/cm³", "nominal_atomic_percent": {"H": 29.0, "N": 15.0, "Si": 56.0}, "how_its_cells_were_made": "Learned potentials (NEPs) cooled 6 melts of about 126 atoms (starting temperature 2600 to 3100 K) at 5.6 to 25 K/ps, at the stated density. Of several coolings of each, the amorphous one of lowest energy was annealed by the learned potential PET-MAD. The amorphous ones were 6 from NEP89. VASP, in r²SCAN+rVV10 without spin, then relaxed each glass's atoms at 0 K. Springs hindered gas molecules from forming while it was hot. The density is an input. So fast a quench leaves far more dangling bonds than a real film has, and the composition may really crystallise or unmix.", "cell": "Number 6 of 6. One cell's values scatter about the glass's.", "atoms_in_the_cell": {"H": 37, "N": 19, "Si": 71}, "structure": {"method": "A learned potential's quench, last relaxed in r²SCAN+rVV10 by our DFT code.", "cubic_cell_side_angstrom": 11.723, "positions_angstrom": {"H": [[4.75, 1.77, 6.14], [11.51, 7.12, 1.81], [1.56, 5.73, 11.26], [2.8, 10.68, 1.76], [0.18, 0.25, 7.98], [3.25, 4.73, 0.58], [2.93, 1.73, 0.36], [3.96, 2.6, 10.76], [2.41, 4.26, 9.83], [0.76, 0.74, 6.01], [11.17, 3.99, 10.53], [3.86, 11.61, 7.18], [2.71, 5.77, 7.53], [10.7, 8.34, 9.05], [0.86, 6.98, 3.42], [9.05, 9.75, 9.3], [1.95, 9.61, 11.5], [0.01, 6.01, 9.42], [10.12, 10.96, 0.54], [10.68, 5.5, 11.67], [2.08, 7.57, 1.25], [10.49, 5.24, 8.07], [6.09, 4.91, 9.59], [1.38, 9.5, 4.29], [9.7, 0.32, 8.9], [0.97, 2.9, 0.77], [3.75, 11.36, 3.72], [3.35, 10.02, 5.49], [9.6, 9.07, 11.24], [0.4, 4.52, 1.59], [11.29, 2.04, 2.1], [3.75, 8.85, 2.75], [4.23, 4.84, 10.07], [11.35, 10.39, 4.21], [2.09, 11.18, 9.07], [10.96, 4.99, 3.71], [2.58, 0.74, 5.52]], "N": [[5.4, 4.06, 7.09], [1.1, 2.06, 10.04], [10.43, 1.55, 11.19], [0.95, 5.49, 5.54], [10.37, 2.69, 8.57], [10.51, 3.75, 5.94], [0.97, 3.83, 7.78], [11.38, 10.59, 10.1], [10.49, 1.42, 4.45], [3.38, 2.38, 8.31], [0.44, 9.59, 1.89], [2.82, 7.5, 5.08], [2.98, 3.72, 5.9], [0.93, 3.1, 4.11], [0.86, 0.25, 0.48], [3.43, 2.23, 3.58], [0.21, 7.94, 11.18], [1.27, 0.42, 3.22], [2.82, 5.13, 3.53]], "Si": [[6.03, 4.25, 2.86], [4.51, 7.65, 11.55], [11.02, 0.57, 5.92], [7.79, 7.94, 4.43], [8.33, 6.88, 10.05], [10.08, 7.61, 4.03], [6.29, 8.06, 10.12], [9.79, 1.28, 7.77], [10.73, 7.97, 6.36], [10.98, 3.93, 7.58], [9.36, 5.83, 2.55], [7.94, 6.41, 0.74], [5.21, 11.03, 6.98], [1.83, 6.34, 4.31], [7.59, 3.07, 11.18], [5.32, 8.78, 6.61], [6.81, 11.47, 8.64], [4.42, 5.83, 3.25], [5.74, 10.8, 2.31], [4.84, 2.29, 2.59], [1.02, 6.69, 10.27], [6.62, 1.91, 9.38], [0.68, 8.06, 1.1], [2.78, 0.69, 4.06], [8.09, 4.46, 4.01], [1.38, 11.06, 1.83], [11.64, 4.32, 4.81], [4.54, 7.77, 2.09], [9.55, 2.59, 0.61], [8.5, 1.17, 2.12], [11.08, 11.67, 11.42], [10.71, 4.63, 1.15], [4.31, 11.28, 10.62], [4.82, 7.41, 8.39], [7.56, 8.58, 6.93], [6.57, 0.99, 3.35], [2.59, 3.56, 4.22], [8.64, 10.31, 7.99], [1.51, 1.77, 0.0], [10.81, 8.96, 10.39], [9.39, 2.72, 5.01], [0.99, 8.83, 7.4], [7.95, 1.84, 6.52], [4.14, 2.92, 6.84], [6.73, 0.21, 5.48], [4.34, 5.33, 11.47], [7.65, 5.99, 5.87], [11.16, 2.59, 10.06], [6.5, 10.36, 10.61], [8.97, 10.68, 2.53], [8.21, 10.25, 4.77], [2.54, 7.84, 8.9], [6.93, 3.48, 7.7], [4.34, 1.7, 9.63], [10.06, 10.22, 6.19], [4.71, 0.62, 0.94], [10.87, 9.58, 3.06], [1.95, 4.78, 6.74], [0.13, 1.72, 3.42], [6.4, 4.65, 0.63], [3.1, 9.3, 10.63], [6.83, 7.8, 2.25], [8.99, 6.92, 7.61], [7.44, 9.72, 1.12], [4.52, 7.09, 5.19], [2.21, 9.08, 5.44], [0.69, 10.79, 8.71], [1.98, 3.12, 9.01], [5.47, 5.76, 6.84], [7.58, 4.74, 9.52], [6.95, 0.48, 0.47]]}}, "density": {"method": "It's an input.", "g_per_cm3": 2.37}, "pressure": {"method": "The static pressure at that density, in r²SCAN+rVV10 by our DFT code.", "known_error": "It was within 1.5 GPa of VASP's in 19 films. It depends on the quench, and isn't a prediction of a deposited film's stress.", "gpa": 5.9}, "thermal_conductivity": {"method": "Calculated by the harmonic theory of Allen and Feldman, in r²SCAN+rVV10 without spin, by our plane-wave PAW DFT code. That relaxed the cell's atoms again at its volume, to 0.003 eV/Å, and found its force constants by perturbation theory, at 500 eV and the k-point (¼, ¼, ¼). They were interpolated to 4×4×4 wavevectors. The long-ranged forces of the Born charges are left out in this cell, and the levels there are smeared by 0.05 eV. A mode's diffusivity sums its couplings to the others by the heat flux, and we gave that sum's delta function a Gaussian's standard deviation of 1.3 meV, which is four spacings of the lower half of the modes. The modes have Bose–Einstein statistics, and the structure is frozen at every temperature. Anharmonicity, the long free paths of sound waves, any electrons' heat and a film's interfaces are left out.", "known_error": "It failed its check, and can read far too low. For 17 films of silicon nitride, silicon and carbon at room temperature, it gave a median 0.7 of the measured value, and 0.4 to 1.0 for eight in ten. It told them apart no better than one constant does. Hydrogenated silicon came out at a third of the measured value, and a bulk diamond-like carbon at under a tenth. Three carbon films read 0.8 to 1.5 at room temperature, and 0.4 to 0.9 at 100 K.", "at_300_k_w_per_m_k": 0.583, "along_x_y_and_z_at_300_k_w_per_m_k": [0.543, 0.528, 0.678], "by_temperature_w_per_m_k": {"100 K": 0.339, "150 K": 0.443, "200 K": 0.509, "250 K": 0.553, "300 K": 0.583, "400 K": 0.621, "500 K": 0.643, "600 K": 0.656}, "notes_on_the_results": {"cautions": ["Its response to a field was very uneven, or off by over 10% by the program's estimate, so it was run again without the field."]}}, "run_times": ["r²SCAN+rVV10 relaxation, perturbation theory with a field and Allen–Feldman sums in our DFT code (127 atoms): 1,667 s on 16 vCPUs (AMD EPYC).", "r²SCAN+rVV10 relaxation, perturbation theory and Allen–Feldman sums in our DFT code (127 atoms): 1,461 s on 16 vCPUs (AMD EPYC)."]}